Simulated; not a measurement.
{"material": "amorphous Si₇₁Al₂₃B₆ oxide", "family": "silicate glasses and oxynitrides", "design": {"base": "Si", "second": "B", "second_percent": 6, "third": "Al", "third_percent": 23, "fourth": null, "fourth_percent": 0, "nitrogen": 0}, "nominal_atomic_percent": {"Al": 8.06, "B": 2.1, "O": 64.97, "Si": 24.87}, "method": "The learned potential PET-MAD-S 1.6 cooled 6 melts of about 100 atoms (starting temperature 4200 to 4500 K) at 120 K/ps, with its pressure corrected to DFT's, to 45% of their starting temperature, and then to 300 K in a few ps. r²SCAN+rVV10 then relaxed each glass's atoms and volume at 0 K. Springs kept the hot anions from pairing. So fast a quench leaves more disorder than a real glass has, and the composition may really crystallise or unmix. VASP then calculated the cells in r²SCAN+rVV10 at one k-point, without spin. A cell counts as relaxed if no force is over 0.15 eV/Å. A learned potential proposes how the ions follow a strain or a field, and directions in which it slides are pinned. That can leave one cell's modulus a fifth too high. The moduli are Voigt's averages, an upper bound. Neighbours are counted within 1.32 times the cation's usual distance to its three nearest anions, and their means are over the cations. The mean bond length averages each kind of bond's median. The formation energy is from the elements' crystals and molecules, whose runs had their own cutoff and k-meshes, with no correction. The electrons' responses are plain r²SCAN's. The spectrum is of independent electrons on a finer mesh, with the empty bands raised by HSE06's shift. Tauc's line is fitted where α is 30,000 to 200,000 per cm, and no gap is given where it ends well below the cells' lowest transitions. The index is at 633 nm, from ε∞ in a finite field, with that spectrum's dispersion.", "check_against_measurements": {"summary": "Against measurements on dense films and bulk glasses of oxides and oxynitrides, this method's mean error, and its root-mean-square error in a change, were: density 1% low and 5% (45 cases); Young's modulus 18% low and 21% (29 cases); index 1% high and 3% (34 cases); dielectric constant κ 3% low and 37% (76 cases); Tauc gap 13% low and 23% (31 cases, and 1 with no value). Over amorphous materials of all sorts, they were 1% high and 2% for 50 bond lengths, and 1% high and 13% for 53 coordination numbers. No formation energy or thermal conductivity was compared.", "properties": {"density": {"bar": "met", "least_change_taken_as_resolved": "12%"}, "Young's modulus": {"bar": "missed, with an error in a change of 21% (23% among films), against a bar of 11% and 64% for predicting no change", "least_change_taken_as_resolved": "26%"}, "refractive index": {"bar": "missed, with an error in a change of 4.1% among films, against a bar of 3.5% and 19% for predicting no change", "least_change_taken_as_resolved": "7%"}, "dielectric constant κ": {"bar": "missed, with an error in a change of 37% (45% among films), against a bar of 15% and 90% for predicting no change", "least_change_taken_as_resolved": "57%"}, "Tauc gap": {"bar": "missed, with an error in a change of 23%, against a bar of 9% and 39% for predicting no change", "least_change_taken_as_resolved": "26%"}, "mean bond length": {"bar": "missed, with an error in a change of 2.7% among films, against a bar of 2% and 22% for predicting no change", "least_change_taken_as_resolved": "4%"}, "mean coordination number": {"bar": "missed, with an error in a change of 13% (15% among films), against a bar of 10% and 69% for predicting no change", "least_change_taken_as_resolved": "17%"}}}, "density_g_per_cm3": {"mean": 2.312, "standard_error": 0.033, "cells": 6}, "youngs_modulus_gpa": {"mean": 72.174, "standard_error": 5.03, "cells": 6}, "refractive_index": {"mean": 1.498, "standard_error": 0.01, "cells": 4}, "static_dielectric_constant": {"mean": 4.445, "standard_error": 0.173, "cells": 4}, "tauc_gap_ev": {"mean": 6.993, "standard_error": 0.085, "cells": 4}, "mean_coordination": {"mean": 3.995, "standard_error": 0.012, "cells": 6}, "mean_bond_length_angstrom": {"mean": 1.642, "standard_error": 0.003, "cells": 6}, "formation_energy_ev_per_atom": {"mean": -2.96, "standard_error": 0.003, "cells": 6}, "reuss_lower_bound_on_youngs_modulus_gpa": 63.632, "neighbours": {"Al": {"O": {"number": 4.188, "median_distance_angstrom": 1.761}}, "B": {"O": {"number": 3.0, "median_distance_angstrom": 1.372}}, "O": {"Al": {"number": 0.518, "median_distance_angstrom": 1.761}, "B": {"number": 0.093, "median_distance_angstrom": 1.372}, "Si": {"number": 1.541, "median_distance_angstrom": 1.619}}, "Si": {"O": {"number": 4.013, "median_distance_angstrom": 1.619}}}, "spectrum": {"note": "Near and below the gap it includes the defect states that so fast a quench leaves.", "photon_energy_ev": [6.0, 6.5, 7.0, 7.5, 8.0, 8.5, 9.0, 9.5, 10.0], "epsilon_2": [0.001, 0.007, 0.021, 0.067, 0.16, 0.274, 0.463, 0.703, 0.994]}, "notes_on_the_results": {"remarks": ["Cell 2's response to a field is kept, but is doubtful. ", "HSE06's highest filled and lowest empty levels at Γ, which may be a defect's, lie 5.74, 6.08, 6.67, 6.26 eV apart in the cells. It puts the six levels on each side of the gap 1.15 eV further apart, on average, than r²SCAN does.", "Tauc's line is fitted to the cells' mean r²SCAN spectrum of independent electrons, raised by that much, where α is 30,000 to 200,000 cm⁻¹. α first reaches 10,000 cm⁻¹ at 7.35 eV and 100,000 cm⁻¹ at 8.85 eV.", "The cells' own indices are 1.500, 1.517, 1.470, 1.502, and those cells' mean density is 2.334 g/cm³."]}, "run_times": ["melt and quench on the learned potential PET-MAD-S 1.6 (with VASP's single points, to correct its pressure), 6 runs (97 to 100 atoms): 5,234 to 7,114 s each on 4 vCPUs (AMD EPYC).", "r²SCAN+rVV10 relaxation in VASP, 6 runs (97 to 100 atoms): 274 to 478 s each on 16 vCPUs (AMD EPYC, Intel Xeon).", "r²SCAN response to a field in VASP, 4 runs (100 atoms): 696 to 1,633 s each on 16 vCPUs (AMD EPYC, Intel Xeon).", "r²SCAN response to a field in VASP (again, by damped steps, as the Born charges had missed their sum rule), 2 runs (100 atoms): 873 to 2,419 s each on 16 vCPUs (Intel Xeon).", "r²SCAN+rVV10 force constants in VASP, 4 runs (100 atoms): 382 to 654 s each on 16 vCPUs (AMD EPYC, Intel Xeon).", "r²SCAN+rVV10 elastic constants in VASP, 6 runs (97 to 100 atoms): 630 to 1,080 s each on 16 vCPUs (AMD EPYC, Intel Xeon).", "HSE06 levels in VASP, 4 runs (100 atoms): 134 to 160 s each on 16 vCPUs (AMD EPYC, Intel Xeon).", "r²SCAN optical spectrum in VASP, 4 runs (100 atoms): 368 to 697 s each on 16 vCPUs (AMD EPYC, Intel Xeon).", "r²SCAN response to a field in VASP (again, by damped steps, as the Born charges had missed their sum rule), with no result: 1,264 s on 16 vCPUs (Intel Xeon)."]}